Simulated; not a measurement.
{"formula": "Ag4Zn8Al", "space_group": "Pmm2", "property": "orbital make-up of the electronic states", "method": {"name": "r²SCAN, with Löwdin's projections of the states", "program": "our DFT code", "known_error": "In our tests on 61 crystals, our DFT code and VASP agreed within 0.05 eV on a centre and 1 point on a share nine times in ten, but another choice of orbitals often changes a share by 10 to 60% of itself, and typically moves a centre by 0.1 eV, or by 0.3 for an early metal's d and 0.7 for a metal's p."}, "notes": ["Our DFT code projects the states on free atoms' orbitals, made orthogonal by Löwdin's method, and our own script averages over energy, so counts and shares are approximate.", "A shell's centre is the mean energy of the middle 80% of its filled states, over all its element's atoms, and its marks are the means around their 10% and 90% points. Its count includes its share of the bonds, so a formally empty shell has one too.", "In our tests against measurement (in arXiv:1505.05245 and arXiv:2007.11150), r²SCAN put the d states of Zn and Cd 1.6 to 3.2 eV too high.", "Energies are from the Fermi level, and states are counted down to −12 eV, or −17 for Zn 3d and Al 3p. A shell may have gaps between its marks, so its centre is a mean and needn't be a level. Weight in a distant band can pull a mark far out, and the centre too.", "Densities of states are of both spins, and are converged to about 5%, except beside narrow peaks and in dips. Those at the Fermi level are averaged over about 0.1 eV, so beside a steep edge they take in its tail."], "caution": "Some of these results are doubtful; see the notes after them.", "structure": {"cell": {"a": 2.775, "b": 4.33, "c": 17.035}, "sites": [["Ag", "1a", 0, 0, 0], ["Ag", "1b", 0, 0.5, 0.1961], ["Ag", "1c", 0.5, 0, 0.4367], ["Ag", "1d", 0.5, 0.5, 0.6497], ["Zn", "1a", 0, 0, 0.2939], ["Zn", "1a", 0, 0, 0.5753], ["Zn", "1b", 0, 0.5, 0.4888], ["Zn", "1b", 0, 0.5, 0.8995], ["Zn", "1c", 0.5, 0, 0.1458], ["Zn", "1c", 0.5, 0, 0.8567], ["Zn", "1d", 0.5, 0.5, 0.0517], ["Zn", "1d", 0.5, 0.5, 0.3388], ["Al", "1a", 0, 0, 0.7268]], "relaxed_in": "r²SCAN", "starting_structure": "a calculated one from the Alexandria database"}, "values": {"filled_shells": {"Ag 4d": {"electrons_per_atom": 9.8, "centre_eV": -5.49, "lower_mark_eV": -7.0, "upper_mark_eV": -4.4}, "Zn 3d": {"electrons_per_atom": 10.0, "centre_eV": -7.83, "lower_mark_eV": -8.3, "upper_mark_eV": -7.1}, "Al 3p": {"electrons_per_atom": 2.8, "centre_eV": -3.51, "lower_mark_eV": -7.6, "upper_mark_eV": -0.8}}, "states_at_the_fermi_level_per_eV_per_atom": 0.23, "mean_states_per_eV_per_atom_in_ranges_from_the_fermi_level": {"−1.5 to 0 eV": 0.28, "−0.3 to 0 eV": 0.24, "0 to 0.3 eV": 0.24, "0 to 1.5 eV": 0.22}, "shares_at_the_fermi_level_percent": {"Al 3p": 11, "Ag 4d": 5, "Zn 3d": 1, "the rest": 83}, "states_at_the_fermi_level_per_eV_per_atom_of_its_element": {"Ag 4d": 0.037, "Zn 3d": 0.005, "Al 3p": 0.33}}, "ground_state": {"method": "r²SCAN", "program": "our DFT code", "energy_above_hull_meV_per_atom": 54, "magnetic_order": "none"}, "notes_on_the_results": {"notes": ["Within 1.5 eV of the Fermi level the density of states, per eV and atom and averaged over about 0.1 eV, is highest (0.32) at −0.80 eV. Within 1.5 eV of the Fermi level it is lowest (0.18) at +1.00 eV.", "The rest of the states lies in shells that aren't named, such as most elements' outer s, or in no orbital, as between the atoms. At the Fermi level it is so large that the named shells are a poor description. Most metals' empty p shells aren't projected on, so their neighbours' counts and shares take in part of that weight."]}, "run_times": {"this_property": ["Our DFT code, r²SCAN single point with density of states (13 atoms, 312 k-points, 1,440-point k-mesh for the density of states): 62 s on 16 vCPUs (AMD EPYC)."]}}